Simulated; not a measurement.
{"formula": "WNi3Pt4", "space_group": "I4/mmm", "property": "orbital make-up of the electronic states", "method": {"name": "r²SCAN, with Löwdin's projections of the states", "program": "our DFT code", "known_error": "In our tests on 61 crystals, our DFT code and VASP agreed within 0.05 eV on a centre and 1 point on a share nine times in ten, but another choice of orbitals often changes a share by 10 to 60% of itself, and typically moves a centre by 0.1 eV, or by 0.3 for an early metal's d and 0.7 for a metal's p."}, "notes": ["Our DFT code projects the states on free atoms' orbitals, made orthogonal by Löwdin's method, and our own script averages over energy, so counts and shares are approximate.", "A shell's centre is the mean energy of the middle 80% of its filled states, over all its element's atoms, and its marks are the means around their 10% and 90% points. Its count includes its share of the bonds, so a formally empty shell has one too.", "Energies are from the Fermi level, and states are counted down to −12 eV, or −17 for W 5d. A shell may have gaps between its marks, so its centre is a mean and needn't be a level. Weight in a distant band can pull a mark far out, and the centre too.", "Densities of states are of both spins, and are converged to about 5%, except beside narrow peaks and in dips. Those at the Fermi level are averaged over about 0.1 eV, so beside a steep edge they take in its tail.", "The rest of the states lies in shells that aren't named, such as most elements' outer s, or in no orbital, as between the atoms. Most metals' empty p shells aren't projected on, so their neighbours' counts and shares take in part of that weight.", "These states are calculated without spin–orbit coupling, which would split Pt 5d and W 5d.", "The remaining notes are on the crystal's structure and ground state.", "r²SCAN can give a metal moments that are too large, or that the real one lacks, and can choose the wrong order."], "caution": "The crystal's structure or ground state is in some doubt; see the notes after the results.", "structure": {"cell": {"a": 3.842, "c": 14.803}, "sites": [["W", "2a", 0, 0, 0], ["Ni", "2b", 0, 0, 0.5], ["Ni", "4e", 0, 0, 0.2536], ["Pt", "8g", 0, 0.5, 0.1249]], "relaxed_in": "r²SCAN", "starting_structure": "a calculated one from the Alexandria database"}, "values": {"filled_shells": {"W 5d": {"electrons_per_atom": 4.8, "centre_eV": -4.11, "lower_mark_eV": -6.8, "upper_mark_eV": -0.9}, "Ni 3d": {"electrons_per_atom": 8.8, "centre_eV": -1.83, "lower_mark_eV": -4.1, "upper_mark_eV": -0.5}, "Pt 5d": {"electrons_per_atom": 8.9, "centre_eV": -4.2, "lower_mark_eV": -6.4, "upper_mark_eV": -1.4}}, "states_at_the_fermi_level_per_eV_per_atom": 0.99, "mean_states_per_eV_per_atom_in_ranges_from_the_fermi_level": {"−1.5 to 0 eV": 1.38, "−0.3 to 0 eV": 1.15, "0 to 0.3 eV": 0.92, "0 to 1.5 eV": 0.73}, "shares_at_the_fermi_level_percent": {"Ni 3d": 54, "Pt 5d": 28, "W 5d": 10, "the rest": 9}, "states_at_the_fermi_level_per_eV_per_atom_of_its_element": {"W 5d": 0.79, "Ni 3d": 1.42, "Pt 5d": 0.55}}, "ground_state": {"method": "r²SCAN", "program": "our DFT code", "energy_above_hull_meV_per_atom": 42, "magnetic_order": "antiferromagnetic", "kind_of_order_is_decided_in_this_method": false}, "notes_on_the_results": {"notes": ["Within 1.5 eV of the Fermi level the density of states, per eV and atom and averaged over about 0.1 eV, is highest (1.98) at −1.45 eV. Within 1.5 eV of the Fermi level it is lowest (0.49) at the upper end of that range.", "The remaining notes are on the crystal's structure and ground state.", "The magnetic order is undecided, since the lowest states are too close to rank with confidence."]}, "run_times": {"this_property": ["Our DFT code, r²SCAN single point with density of states (16 atoms, 243 k-points, 1,445-point k-mesh for the density of states, spin-polarised): 45 s on 16 vCPUs (AMD EPYC)."]}}